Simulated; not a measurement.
{"formula": "Ca2Pt7AlAs3", "space_group": "I-4m2", "property": "electric field gradients and quadrupole couplings", "method": {"name": "r²SCAN", "program": "dft", "known_error": "In our tests on 74 crystals, 83 quadrupole couplings of various elements lay typically 10% from the measured ones, and within 25% four times in five, though small ones can be far off."}, "notes": ["The gradients are for atoms at rest. Vzz is the tensor's principal value of largest size. A coupling is the size of eQVzz/h, for the isotope's tabulated quadrupole moment Q (Stone, IAEA, INDC(NDS)-0833, 2021). A site's number counts its element's sites in the structure's order.", "Spin–orbit coupling is left out, which can move the gradients at and beside Pt. In our tests it moved some heavy elements' by next to nothing, and Bi's in Bi₂Se₃ by over half."], "caution": "Some of these results are doubtful; see the notes after them.", "structure": {"cell": {"a": 4.06, "c": 28.258}, "sites": [["Ca", "4e", 0, 0, 0.3357], ["Pt", "2a", 0, 0, 0], ["Pt", "4e", 0, 0, 0.203], ["Pt", "4f", 0, 0.5, 0.0656], ["Pt", "4f", 0, 0.5, 0.568], ["Al", "2b", 0, 0, 0.5], ["As", "2c", 0, 0.5, 0.25], ["As", "4e", 0, 0, 0.1188]], "relaxed_in": "r²SCAN", "starting_structure": "a calculated one, made by putting other elements into a structure from the Materials Project or the Crystallography Open Database and relaxing it with the learned potential PET-OMat"}, "values": {"sites": {"Ca": {"Vzz_1e21_V_per_m2": 1.2, "asymmetry": 0.68, "isotope": "43Ca", "quadrupole_coupling_size_MHz": 1.19, "highest_NQR_line_MHz": 0.242}, "Pt1": {"Vzz_1e21_V_per_m2": null}, "Pt2": {"Vzz_1e21_V_per_m2": null}, "Pt3": {"Vzz_1e21_V_per_m2": null}, "Pt4": {"Vzz_1e21_V_per_m2": null}, "Al": {"Vzz_1e21_V_per_m2": -0.29, "asymmetry": 0.0, "isotope": "27Al", "quadrupole_coupling_size_MHz": 1.04, "highest_NQR_line_MHz": 0.313}, "As1": {"Vzz_1e21_V_per_m2": 5.12, "asymmetry": 0.0, "Vzz_axis": "along c", "isotope": "75As", "quadrupole_coupling_size_MHz": 38.5, "highest_NQR_line_MHz": 19.2}, "As2": {"Vzz_1e21_V_per_m2": 1.74, "asymmetry": 0.7, "Vzz_axis": "at right angles to c", "isotope": "75As", "quadrupole_coupling_size_MHz": 13.1, "highest_NQR_line_MHz": 7.05}}}, "ground_state": {"method": "r²SCAN", "program": "dft", "energy_above_hull_meV_per_atom": 24, "magnetic_order": "none"}, "notes_on_the_results": {"notes": ["In 10²¹ V/m², Vzz comes out as −10.4 (asymmetry 0.00) at Pt1, +42.5 (asymmetry 0.55) at Pt2, −4.67 (asymmetry 0.18) at Pt3 and −4.52 (asymmetry 0.44) at Pt4. That isn't given as a value, since it's what is left of large parts that cancel, on which our codes have disagreed.", "At As2, a coarser mesh of k-points changes the gradient by 5%.", "By Löwdin's projections, As1's p orbital along the axis of Vzz holds 1.23 electrons, and the two across it 1.31 each on average; As2's p orbital along the axis of Vzz holds 1.24 electrons, and the two across it 1.24 each on average. These counts move charge from anions to cations, so they compare only between sites with like neighbours, and to about 0.03 electron. In our tests an imbalance of under 0.2 electron followed the gradient poorly.", "At Ca and Al, a coarser mesh of k-points may change the gradient by up to a quarter, or by 0.04 × 10²¹ V/m² where it is small."]}, "run_times": {"this_property": ["r²SCAN single point with electric field gradients (13 atoms, 1,024 k-points): 31 s on 16 vCPUs (Intel Xeon).", "r²SCAN single point with electric field gradients (13 atoms, 400 k-points): 46 s on 4 vCPUs (AMD EPYC).", "r²SCAN single point (13 atoms, 400 k-points): 64 s on 4 vCPUs (AMD EPYC).", "Together these used 16 vCPU-minutes."]}}